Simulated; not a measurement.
{"formula": "La3Ag4Sn2Ge2", "space_group": "Immm", "property": "optical response and colour of a metal", "method": {"name": "r²SCAN", "program": "dft", "known_error": "In our tests on 21 metals, its reflectance near 633 nm missed the measured one by 4 percentage points in the median, but by 19 to 28 in copper, TiN and AuAl₂, and in an earlier test by 38 in VN."}, "notes": ["The spectrum is that of independent particles, without local fields or spin–orbit coupling. The free electrons' damping isn't calculated, but taken as 0.1 eV. The transitions between bands are smeared by 0.1 eV, and their lifetimes, which would smooth peaks and dips, are left out.", "A reflectance is a flat surface's at normal incidence, and the colour is that of its mirror reflection in daylight. They and ε are means over polarisations. The film is free-standing and has that mean ε, and the sunlight is AM1.5G. The sphere is far smaller than the wavelength, and a value for a range is a mean over photon energy.", "r²SCAN puts the filled d bands of Ag too high, so any transitions from them begin too low, in a true metal by some tenths of an eV. r²SCAN misplaces the f levels of La, so the transitions from or to them are unreliable.", "The lowest plasmon is taken as the first energy at which ε₁ rises through zero with an ε₂ under 2, or under 5 if that zero is sharp. The strongest peak of energy loss can lie far higher. Over 8 eV ε₁ often grazes zero, so the plasmon can be many eV wide, and another zero could have counted. Its energy hasn't been tested against measurement."], "structure": {"cell": {"a": 4.661, "b": 7.229, "c": 15.484}, "sites": [["La", "2a", 0, 0, 0], ["La", "4j", 0.5, 0, 0.3732], ["Ag", "8l", 0, 0.307, 0.3401], ["Sn", "4i", 0, 0, 0.217], ["Ge", "4h", 0, 0.1775, 0.5]], "relaxed_in": "r²SCAN", "starting_structure": "a calculated one from the Open Quantum Materials Database"}, "values": {"unscreened_plasma_energy_of_free_electrons_eV": 2.63, "least_unscreened_plasma_energy_over_polarisations_eV": 1.96, "polarisation_of_plasmon_and_onset": "along a", "lowest_plasmon_eV": 12.24, "interband_onset_eV": null, "reflectance_percent": {"450 nm": 50, "550 nm": 49, "633 nm": 49, "650 nm": 50}, "permittivity_at_633_nm": {"ε1": 6.7, "ε2": 20}, "interband_ε2": {"0.5 eV": 27, "0.75 eV": 15, "1 eV": 16, "1.25 eV": 19, "1.5 eV": 23, "2 eV": 19, "3 eV": 16, "5 eV": 7.4}, "colour_CIELAB": {"L*": 75, "a*": 1, "b*": -2, "C*": 2}, "sunlight_absorbed_by_an_opaque_piece_percent": 50, "daylight_through_a_10_nm_film_percent": 23, "width_of_hyperbolic_range_eV": 0.0, "absorption_of_a_small_sphere_in_water_um2_per_um3": {"400 to 700 nm": 13, "700 to 1350 nm": 4.7}, "mean_interband_ε2_from_800_to_2500_nm": 19}, "ground_state": {"method": "r²SCAN", "program": "dft", "energy_above_hull_meV_per_atom": 0, "magnetic_order": "none"}, "notes_on_the_results": {"notes": ["The free electrons' plasma energy is 2.63 eV (3.4 along a, 2.2 along b and 2.0 along c). The plasmon is given for light polarised along a, where the crystal conducts best. That polarisation's ε₁ first rises through zero at 0.85 eV, but with an ε₂ of 14 that is too damped to count as a plasmon. The lowest zero that is sharp, or has little loss, is the plasmon at 12.24 eV.", "Up to 8 eV, the mean ε₂ of the transitions between bands has a local peak of 23 at 1.5 eV. For light polarised along a, the ε₂ of the transitions between bands is already over 1 at 0.3 eV, the lowest energy that is looked at, so no onset is given. A clear window, in which it stays under 1 just above the plasmon, is looked for only where the plasmon lies under 5 eV.", "At 633 nm, depending on the polarisation, it reflects 48% along a, 49% along b and 51% along c, a contrast of 3 points.", "The absorption of a small sphere of it in water has no strong, clear peak between 0.5 and 5 eV, but rises to 72 μm² per μm³ by 5 eV. The sphere's plasmon needs ε₁ near −3.5 and a small ε₂.", "From 3.19 eV to 3.84 eV, ε₁ is negative for one polarisation and positive for another, and that is the widest of several such stretches. But to count as hyperbolic it has to be larger in size than ε₂ in both, and no such range is 0.05 eV wide. Within that stretch it comes nearest at 3.68 eV, where ε is 2.4 + 12i along a, −2.3 + 10i along b and −1.0 + 13i along c."]}, "run_times": {"this_property": ["r²SCAN single point with independent-particle optics (11 atoms, 240 k-points, 60-point k-mesh for the optics, 192 bands, k·p interpolation between the k-points): 2.3 min on 4 vCPUs (AMD EPYC)."]}}